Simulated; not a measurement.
{"formula": "Ag2HgSnTe2S2", "space_group": "C2", "property": "point defect", "of": {"defect": "Gd on Hg's site"}, "method": {"name": "HSE06 supercell at one k-point, with the atoms held where r²SCAN+rVV10 left them after a search in PBEsol, and corrected for its size, with the 4f electrons of Gd held in the core, as many as Gd³⁺ has", "program": "VASP 6.6.1, with our DFT code for the band gap and the permittivities, and pydefect 0.10.1 for the correction", "known_error": "This sort of defect wasn't checked systematically, but donors' levels deeper than 0.1 eV were 0.3 eV from measured ones on average, and anion vacancies' 0.5 eV; any level at which the 4f shell of Gd gains or loses an electron is missing, and so is any charge that needs one."}, "notes": ["Charges from +1 to −1 were calculated, in a supercell of 48 atoms whose images lie 11.4 Å apart. There, at one mean-value k-point, away from Γ, VASP relaxed eleven defect structures with PBEsol, and then, with r²SCAN+rVV10, the best at each charge that the defect held. A relaxation stops, often at its first step in the second functional, once it is predicted to gain under 4 meV more in the first or 8 meV in the second, and that gain is counted. One that runs out of steps may have up to 50 meV left. The size correction (after Kumagai and Oba) uses a static permittivity of 13.5 to 17.2 by axis, from our DFT code's perturbation theory with r²SCAN. That functional gives this crystal a direct gap of only 0.26 eV, so the permittivity is a rough one, from a coarse k-mesh that avoids the points of high symmetry.", "The 4f electrons of Gd are held in the core, so any band edge, level or trapping that they would bring is left out.", "A shallow level's depth isn't the hybrid's own, since the model takes its mass and permittivity from the study in r²SCAN.", "The remaining notes are on the crystal's structure and ground state.", "The ground state's two gaps alone don't show whether spin–orbit coupling has inverted the bands.", "r²SCAN+rVV10 puts Cu's and Ag's filled d levels too high, so such a compound's gap is typically 0.6 to 1.1 eV too narrow, and can close."], "caution": "Some of these results are doubtful; see the notes after them.", "structure": {"cell": {"a": 13.695, "b": 6.025, "c": 6.037, "beta": 115.1}, "sites": [["Ag", "4c", 0.247, 0, 0.3164], ["Hg", "2a", 0, 0.5451, 0], ["Sn", "2b", 0, 0.0584, 0.5], ["Te", "4c", 0.1405, 0.7852, 0.8666], ["S", "4c", 0.1143, 0.2687, 0.3588]], "relaxed_in": "r²SCAN+rVV10", "starting_structure": "a calculated one from the Open Quantum Materials Database"}, "values": {"host_band_gap_eV": 0.65, "stable_charges": [1, 0], "transition_levels": [{"charges": "+1/0", "above_valence_band_eV": 0.65, "below_conduction_band_eV": 0.0, "kind": "shallow donor"}]}, "ground_state": {"method": "r²SCAN+rVV10", "program": "our DFT code", "energy_above_hull_meV_per_atom": 59, "magnetic_order": "none"}, "notes_on_the_results": {"notes": ["VASP then ran HSE06 on two of the defect's structures and on the perfect cell, with the atoms held. Those are the states that were stable in r²SCAN or might become so, and the hybrid hasn't tested any other charge. The valence-band top is the perfect cell's highest level, moved by r²SCAN's step from its k-point to the true top, and the gap of 0.7 eV is HSE06's by our DFT code. These values leave out spin–orbit coupling, which narrows the ground state's gap by 0.07 eV.", "As the Fermi level rises through the gap, the defect's charge goes from +1 to 0. (+1/0) is shallow: no deeper state of its electron was found, and a hydrogen-like model with a calculated band mass of 0.1 free-electron masses binds it by under 0.01 eV. No negative state was found to be stable in the gap.", "Counting from the valence-band top, the study from r²SCAN+rVV10's energies, in the same gap, has (+1/0) shallow, under 0.01 eV from the conduction-band bottom by a hydrogen-like model.", "At a charge of +1, it has 2 S at 2.63 Å and 2 Te at 3.00 Å, where Hg had 2 S at 2.65 Å and 2 Te at 2.79 Å.", "With so narrow a gap in r²SCAN the bands are far from parabolic, so the band mass is rough, and so is a shallow level's depth. Only the nearest neighbours are listed, so longer bonds may be left out."]}, "run_times": {"this_property": ["Our DFT code, r²SCAN single point, 2 runs (8 atoms): 6 s (48 k-points) and 18 s (200 k-points) on 4 vCPUs (AMD EPYC).", "Our DFT code, r²SCAN single point with band energies (8 atoms, 96 k-points, bands at 194 k-points): 19 s on 16 vCPUs (AMD EPYC).", "Our DFT code, r²SCAN single point with band energies, 3 runs (8 atoms, 96 k-points): from 13 s (bands at 6 k-points) to 19 s (bands at 16 k-points) on 4 vCPUs (AMD EPYC), summing to 48 s.", "Our DFT code, HSE06 single point with band energies, 2 runs (8 atoms, 75 k-points): 2.7 min (bands at 5 k-points) and 2.9 min (bands at 2 k-points) on 16 vCPUs.", "Our DFT code, HSE06 single point (8 atoms, 75 k-points): 60 s on 16 vCPUs (AMD EPYC).", "Our DFT code, r²SCAN single point with band energies (8 atoms, 75 k-points, bands at 4 k-points): 10 s on 4 vCPUs (AMD EPYC 9R45).", "Our DFT code, r²SCAN DFPT permittivity and Born charges with their ground state (8 atoms, 48 k-points): 8.1 min on 4 vCPUs (Intel Xeon 6975P-C).", "Our DFT code, r²SCAN DFPT Γ-point phonons with their ground state (8 atoms, 48 k-points): 46 min on 4 vCPUs (AMD EPYC).", "pydefect, finite-size charge corrections, 13 runs: 2 to 4 s each on 4 vCPUs (AMD EPYC), summing to 39 s.", "Its runs, timed or not, include those on the perfect crystal, and the semilocal search for the defect's structures."]}}